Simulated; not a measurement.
{"formula": "Sr3Sm2PuN6", "space_group": "C2/m", "property": "magnetic ground state among collinear orders", "method": {"name": "r²SCAN", "program": "Our DFT code, and our DFT code for spin–orbit coupling", "known_error": "On compounds of Ce, Yb and the actinides in our tests, it told rightly whether a magnet has a net moment or is an antiferromagnet in 29 of 41, and gave moments to 30 of 43 that have no magnetic order."}, "notes": ["The moments are spins alone, and a site's is that within a sphere whose radius is about 0.4 of its atom's shortest bond.", "A label such as N1 counts that element's sites, in the structure's order.", "The values with spin–orbit coupling rest on a further run, with no atom moved and the spins started along c. All the others leave it out. A small change in an actinide's spin doesn't show that the coupling matters little.", "Sm is calculated as trivalent, with its 4f electrons held in the core, so their moment and levels are left out. Its PAW file is pslibrary's, regenerated with an added f projector that was set by agreement with VASP.", "Sm's empty 4f level may really lie below the conduction band, and narrow the gap.", "A partly filled 5f shell has several states in r²SCAN, and a calculation can end in one that is up to 0.1 eV per atom above the lowest, with another gap and another ranking of the magnetic orders.", "The moments on plutonium are the spins alone, without the orbital moment, which opposes the spin and is usually as large or larger. The real moments on plutonium, and their order, may be quite different, or they may vanish.", "r²SCAN puts the filled 5f levels of plutonium too high and the empty ones too low, so the real gap may be much wider than r²SCAN's.", "With spin–orbit coupling a gap in r²SCAN is usually too narrow, so it needn't be nearer the real one than the gap without."], "caution": "Some of these results are doubtful; see the notes after them.", "values": {"magnetic_order_without_4f_moments": "ferromagnetic", "kind_of_order_is_decided_in_this_method": false, "net_moment_without_4f_moments_μB_per_formula_unit": 2.0, "magnetisation_without_4f_moments_T": 0.12, "site_moments_without_4f_moments_μB": {"Pu": 2.43, "N1": -0.15, "N2": [-0.08, -0.15]}, "with_spin_orbit": {"sizes_of_spin_moments_without_4f_moments_μB": {"Pu": 2.18}, "net_spin_moment_without_4f_moments_μB_per_formula_unit": 1.92}, "without_it_on_the_same_k_points": {"sizes_of_spin_moments_without_4f_moments_μB": {"Pu": 2.41}, "net_spin_moment_without_4f_moments_μB_per_formula_unit": 2.0}, "list_of_orders_from_another_structure_or_filling": [{"order": "spins opposed in none of the Pu–Pu pairs at 6.17 Å, none at 6.22 Å and all at 6.35 Å", "energy_meV_per_magnetic_atom": -0.2}, {"order": "parallel spins", "energy_meV_per_magnetic_atom": 0}, {"order": "spins opposed in none of the Pu–Pu pairs at 6.17 Å, half at 6.22 Å and none at 6.35 Å", "energy_meV_per_magnetic_atom": 3.3}, {"order": "spins opposed in none of the Pu–Pu pairs at 6.17 Å, all at 6.22 Å and all at 6.35 Å", "energy_meV_per_magnetic_atom": 5.3}, {"order": "spins opposed in all of the Pu–Pu pairs at 6.17 Å, half at 6.22 Å and none at 6.35 Å", "energy_meV_per_magnetic_atom": 5.9}]}, "structure": {"cell": {"a": 6.19, "b": 10.779, "c": 6.345, "beta": 109.11}, "sites": [["Sr", "2a", 0, 0, 0], ["Sr", "4g", 0, 0.3332, 0], ["Sm", "4h", 0, 0.1684, 0.5], ["Pu", "2d", 0, 0.5, 0.5], ["N", "4i", 0.2739, 0, 0.7016], ["N", "8j", 0.2232, 0.3468, 0.7112]], "relaxed_in": "r²SCAN", "starting_structure": "a calculated one from the Alexandria database"}, "ground_state": {"method": "r²SCAN", "program": "Our DFT code, and our DFT code for spin–orbit coupling", "energy_above_hull_meV_per_atom": 3}, "notes_on_the_results": {"notes": ["By their coarse meshes of k-points, the list's energies can be several meV off.", "The runs in the list of orders had another structure, spin state or filling of the orbitals than the ground state, so their energies don't measure the coupling of its spins.", "The magnetic order is undecided, since an order that lay near or below parallel spins in rougher runs has no final run on this structure. The values are for the lowest that has one.", "This is the lowest state found from eight collinear starts. The list's distances and energies, per Pu, are from rougher runs with fewer k-points, on the structure to which parallel spins first relaxed. With the two compared states relaxed and with the full k-points, the best other state (spins opposed in all of the pairs at 6.17 Å, half at 6.22 Å and all at 6.35 Å) lies 4.1 meV per Pu higher. The list leaves out further states, from +6.0 up.", "Parallel spins gain 27 meV per Pu by a distortion that changes the crystal's symmetry, to which an opposed order led. Much of that gain may come from another filling of the f orbitals, and not from the atoms' moves.", "A distortion to a lower symmetry strains the crystal by up to 0.5% and shifts atoms by up to 0.09 Å, which is averaged out in the structure that is given. Before that averaging, Pu has 6 N (2 at 2.18, 2 at 2.19 and 2 at 2.38 Å).", "Another order, which lay 0.2 meV per Pu below parallel spins in the rougher runs, has no final run on this state's structure. So their lead may be smaller.", "The earlier builds can't add it with PAW files that hold 4f electrons in the core. The runs started from the ground state's moments, but not from its filling of the f orbitals, and may have ended in another. The two runs' gaps are 0.40 eV with the coupling and 0.53 eV without it, and the gap that is given adds that change to the ground state's own. The run with the coupling was started afresh, and also from the state without it. They ended up to 1.0 meV per atom apart, and the lowest is given, though there may be lower states. The spins' common axis was held where it started, and another may be lower in energy."]}}